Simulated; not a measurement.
{"formula": "BaAu2GeSe2S2", "space_group": "C2", "property": "infrared spectrum", "method": {"name": "r²SCAN+rVV10, from the harmonic vibrations at Γ and the Born charges, with the response to a field in r²SCAN", "program": "dft", "known_error": "In our tests of r²SCAN on 200 measured infrared and Raman lines of 41 crystals, half of the frequencies were within 1.6% and nine in ten within 7%, soft ones worst, but no intensity was compared with a measurement."}, "notes": ["By symmetry, the optical modes are 9A + 12B, seen in both Raman and infrared spectra.", "Only a few kinds of bond are examined in naming a mode's motion, so it may also stretch others.", "The lines are at their harmonic, transverse frequencies. Stability away from Γ wasn't calculated. Intensities are areas, averaged over directions and for a mole of the formula as it's written. A relative one has the largest as 100. Brackets give the direction of the field that is absorbed. Only the main shares of the kinetic energy are given.", "The values leave out spin–orbit coupling."], "caution": "The crystal's structure or ground state is in some doubt; see the notes after the results.", "structure": {"cell": {"a": 10.112, "b": 8.171, "c": 6.518, "beta": 129.05}, "sites": [["Ba", "2a", 0, 0, 0], ["Au", "2b", 0, 0.325, 0.5], ["Au", "2b", 0, 0.6818, 0.5], ["Ge", "2a", 0, 0.4899, 0], ["Se", "4c", 0.1812, 0.6623, 0.3743], ["S", "4c", 0.164, 0.3319, 0.96]], "relaxed_in": "r²SCAN+rVV10", "starting_structure": "a calculated one from the Open Quantum Materials Database"}, "values": {"infrared_active_lines": 21, "strongest_line_cm-1": 365, "its_intensity_km_per_mol": 315, "total_intensity_km_per_mol": 1259, "highest_polar_longitudinal_frequency_cm-1": 380, "lines": [{"frequency_cm-1": 29, "symmetry": "B (⊥ b)", "relative_intensity": 6, "raman_active": true, "kinetic_energy": "Ba 61%, Au 21%"}, {"frequency_cm-1": 35, "symmetry": "B (⊥ b)", "relative_intensity": 6, "raman_active": true, "kinetic_energy": "Ba 46%, Au 27%, Se 21%"}, {"frequency_cm-1": 49, "symmetry": "B (⊥ b)", "relative_intensity": 1, "raman_active": true, "kinetic_energy": "Au 80%"}, {"frequency_cm-1": 63, "symmetry": "A (∥ b)", "relative_intensity": 4, "raman_active": true, "kinetic_energy": "Au 47%, Ba 39%"}, {"frequency_cm-1": 71, "symmetry": "B (⊥ b)", "relative_intensity": 0, "raman_active": true, "kinetic_energy": "Au 86%"}, {"frequency_cm-1": 77, "symmetry": "B (⊥ b)", "relative_intensity": 10, "raman_active": true, "kinetic_energy": "Ge 34%, Se 24%, Au 17%"}, {"frequency_cm-1": 84, "symmetry": "A (∥ b)", "relative_intensity": 0, "raman_active": true, "kinetic_energy": "Au 99%"}, {"frequency_cm-1": 106, "symmetry": "A (∥ b)", "relative_intensity": 12, "raman_active": true, "kinetic_energy": "Ba 34%, Se 28%, Ge 26%"}, {"frequency_cm-1": 112, "symmetry": "B (⊥ b)", "relative_intensity": 16, "raman_active": true, "kinetic_energy": "Se 71%, Ba 26%"}, {"frequency_cm-1": 134, "symmetry": "A (∥ b)", "relative_intensity": 10, "raman_active": true, "kinetic_energy": "Se 81%"}, {"frequency_cm-1": 136, "symmetry": "B (⊥ b)", "relative_intensity": 6, "raman_active": true, "kinetic_energy": "Ge 37%, S 27%, Se 20%"}, {"frequency_cm-1": 154, "symmetry": "B (⊥ b)", "relative_intensity": 12, "raman_active": true, "kinetic_energy": "S 79%"}, {"frequency_cm-1": 192, "symmetry": "A (∥ b)", "relative_intensity": 39, "raman_active": true, "kinetic_energy": "S 84%"}, {"frequency_cm-1": 193, "symmetry": "A (∥ b)", "relative_intensity": 0, "raman_active": true, "kinetic_energy": "Se 99%"}, {"frequency_cm-1": 227, "symmetry": "B (⊥ b)", "relative_intensity": 19, "raman_active": true, "kinetic_energy": "Se 61%, Au 36%"}, {"frequency_cm-1": 235, "symmetry": "A (∥ b)", "relative_intensity": 12, "raman_active": true, "kinetic_energy": "Se 51%, Ge 29%, S 20%"}, {"frequency_cm-1": 268, "symmetry": "B (⊥ b)", "relative_intensity": 54, "raman_active": true, "kinetic_energy": "Ge 58%, Se 41%"}, {"frequency_cm-1": 300, "symmetry": "A (∥ b)", "relative_intensity": 11, "raman_active": true, "kinetic_energy": "S 97%", "motion": "stretches Au–S"}, {"frequency_cm-1": 313, "symmetry": "B (⊥ b)", "relative_intensity": 38, "raman_active": true, "kinetic_energy": "S 81%, Au 18%", "motion": "stretches Au–S"}, {"frequency_cm-1": 356, "symmetry": "A (∥ b)", "relative_intensity": 44, "raman_active": true, "kinetic_energy": "S 76%, Ge 23%", "motion": "stretches Ge–S"}, {"frequency_cm-1": 365, "symmetry": "B (⊥ b)", "relative_intensity": 100, "raman_active": true, "kinetic_energy": "S 68%, Ge 32%", "motion": "stretches Ge–S"}]}, "ground_state": {"method": "r²SCAN+rVV10", "program": "dft", "energy_above_hull_meV_per_atom": 30, "magnetic_order": "none"}, "notes_on_the_results": {"notes": ["The Born charges, as means over directions and each element's atoms, are 2.90 for Ba, 0.43 for Au, 2.65 for Ge, −1.45 for Se and −1.75 for S. A line's dipole needn't follow from the mean Born charges, since their principal values run from 2.25 to 3.40 for Ba, from −0.09 to 0.90 for Au, from 1.74 to 3.44 for Ge, from −1.93 to −1.07 for Se and from −2.25 to −1.35 for S.", "The remaining notes are on the crystal's structure and ground state.", "At its size, the gap in r²SCAN+rVV10 is typically 20 to 40% too narrow, by our tests, and can be under half the real one."]}, "run_times": {"this_property": ["r²SCAN+rVV10 finite-difference Γ-point phonons with their ground state, 2 runs (8 atoms): 4.0 min (108 k-points) and 11 min (448 k-points) on 16 vCPUs (Intel Xeon).", "r²SCAN DFPT permittivity and Born charges with their ground state (8 atoms, 108 k-points, further k-points of its own for the field's response): 73 s on 16 vCPUs (Intel Xeon).", "Together these used 4.2 vCPU-hours."]}}